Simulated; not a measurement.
{"property": "how strain changes a hop's barrier", "host": "zinc-blende ZnTe", "formula": "ZnTe", "defect": "an interstitial Ti", "symbol": "Ti_i", "method": "Plane-wave PAW DFT, in a supercell of 256 sites with one k-point away from Γ, Gaussian smearing of 0.01 eV and no symmetry, at 0 K and without vibrations, dispersion or spin–orbit coupling. The starts are the lowest form and the highest saddle of the lowest path for long-range travel that a search with elastic bands had found in r²SCAN, without strain and with an older build. r²SCAN relaxed the atoms to 0.005 eV/Å without strain, and to 0.01 at each strain of the series. The saddle, to twice those forces, came from a minimum-mode search that tested its curvature and order once but not its ends, and was mostly followed by relaxations across that mode and our own Newton steps along it. HSE06 and PBEsol each moved the atoms again, without strain. Each method has its own lattice and elastic constants, and its cutoff's middle is 450 eV in r²SCAN, 390 eV in HSE06 and 390 eV in PBEsol. Each relaxed cell was searched for lower electronic states, with an open shell's net spin held. A strained one starts from the unstrained structure and magnetic order, so another form may come lower under strain. Dipoles come from the stress less the perfect supercell's, averaged over the defect's own symmetry. Charged formation energies have Kumagai and Oba's correction, with r²SCAN's static permittivity and its slope in the strain. Their dipoles take the band edge's own slope, in place of the program's estimated offset. A barrier is a plain difference of energies.", "known_error": "This kind missed its check against measurements. The main methods missed five measured migration volumes, all small, by 93% of their mean size on average. Only one was in a host with a gap, germanium, where r²SCAN has the right sign but over twice the size. No saddle's anisotropy was checked. A migration volume can depend on the supercell's size, mostly in oxides and Ge. In r²SCAN a larger supercell changed 13 of 77 migration volumes by over 10% and 0.5 Å³, with a median of 19% among those. Ten of them were among the 32 in oxides, and two among the five in Ge.", "definitions": "Strain and stress are positive in tension. The conventional cell's a lies along x and its b in the plane of x and y, and tensors are listed as xx, yy, zz, yz, xz and xy. The elastic dipole is minus the formation energy's slope in the strain, with the atoms' chemical potentials fixed. The relaxation volume is that energy's slope in the pressure, where 1 Å³ is 6.24 meV/GPa. It's the crystal's change of volume at a fixed number of sites. An atom's listed neighbours are only its nearest, and may leave out bonds that are over about a tenth longer. A charged defect's values depend on where its electrons go, and have the Fermi level tied to the valence band's top unless they name the conduction band. Where a strain splits either edge, dipoles and slopes take its mean. The barrier is the saddle's energy over the lowest form's, which needn't lie beside it, and leaves out the defect's formation. The migration dipole is the saddle's less the mean over the lowest form's orientations, and a positive migration volume means that pressure raises the barrier. Under biaxial strain the crystal is a film on the named plane with a free face, and under uniaxial stress a bar along the named direction with free sides, both by linear elasticity. Planes or directions that are alike in r²SCAN are listed apart where another method tells them apart. They may be alike only by chance. Otherwise that method's state has less symmetry, or a slight distortion was averaged away in r²SCAN, and then which of them is singled out is arbitrary. Slopes are for the printed orientation under each equivalent plane or direction. The series takes at each sign the one that lowers the energy most, as if the defect could turn, and does so for the form and the saddle separately, so it gives the easiest copy of this hop, which needn't be enough for long-range travel. The barrier's slopes hold only while a strain splits the lowest form's orientations by less than kT.", "notes": ["This charge needn't be the stable one at a given Fermi level.", "In HSE06 the program doubted the state or energy of the saddle (changed_orbitals)."], "host_crystal": {"space_group": "F-43m", "a_b_c_Å": {"r²SCAN": [6.114, 6.114, 6.114], "HSE06": [6.146, 6.146, 6.146], "PBEsol": [6.066, 6.066, 6.066]}, "volume_per_atom_Å3": {"r²SCAN": 28.57, "HSE06": 29.02, "PBEsol": 27.9}, "bulk_modulus_GPa": {"r²SCAN": 50, "HSE06": 48, "PBEsol": 50}, "elastic_constants_in_r²SCAN_GPa": {"C11": 72, "C12": 39, "C44": 34}, "band_gap_eV": {"r²SCAN": 1.8, "HSE06": 2.16, "PBEsol": 1.24}, "gap_under_pressure_meV_per_GPa": {"r²SCAN": 101.0, "HSE06": 109.3, "PBEsol": 94.1}}, "lowest_form": {"charge": 1, "net_spin_μB": 3, "structure_in_r²SCAN": {"point_group_within_0.04_Å": "-43m", "in_words": "One Ti lies between the sites, with 4 Zn at 2.79 Å and 6 Te at 3.07 Å. The largest moments, in μB, are 2.06 on Ti.", "nearest_atoms_Å": ["Ti 0.00 0.00 0.00", "Zn 1.61 -1.61 1.61", "Zn -1.61 1.61 1.61", "Zn -1.61 -1.61 -1.61", "Zn 1.61 1.61 -1.61", "Te -3.07 0.00 0.00", "Te 0.00 -3.07 0.00", "Te 3.07 0.00 0.00", "Te 0.00 3.07 0.00", "Te 0.00 0.00 3.07", "Te 0.00 0.00 -3.07"]}, "Bader_charges_and_volumes_in_r²SCAN": "Ti +1.04 e and 14.4 Å³; the perfect host's Te -0.61 e and 40.1 Å³; the perfect host's Zn +0.61 e and 17.0 Å³", "elastic_dipole_eV": {"r²SCAN": [4.3, 4.3, 4.3, 0.0, 0.0, 0.0], "HSE06": [3.8, 3.8, 3.8, 0.0, 0.0, 0.0], "PBEsol": [3.6, 3.6, 3.6, 0.0, 0.0, 0.0]}, "relaxation_volume_Å3": {"r²SCAN": 13.8, "HSE06": 12.8, "PBEsol": 11.6}, "relaxation_volume_with_the_Fermi_level_at_the_conduction_band_Å3": {"r²SCAN": 30.0, "HSE06": 30.3, "PBEsol": 26.7}}, "saddle": {"charge": 1, "net_spin_μB": 3, "structure_in_r²SCAN": {"point_group_within_0.04_Å": "3m", "in_words": "One Ti lies between the sites, with 3 Zn at 2.73 Å and 3 Te at 2.74 Å. The largest moments, in μB, are 1.96 on Ti, 0.12 on Te, 0.12 on Te and 0.12 on Te.", "nearest_atoms_Å": ["Ti 0.00 0.00 0.00", "Zn -0.84 -2.45 -0.84", "Zn -0.84 0.84 2.45", "Zn 2.45 0.84 -0.84", "Te 0.78 -0.78 -2.51", "Te -2.51 -0.78 0.78", "Te 0.78 2.51 0.78"]}, "Bader_charges_and_volumes_in_r²SCAN": "Ti +1.05 e and 15.8 Å³", "elastic_dipole_eV": {"r²SCAN": [9.0, 9.0, 9.0, 0.3, -0.3, 0.3], "HSE06": [9.0, 9.0, 8.7, 0.3, -0.3, 2.2], "PBEsol": [8.6, 8.6, 8.6, 0.1, -0.1, 0.1]}, "relaxation_volume_Å3": {"r²SCAN": 29.1, "HSE06": 29.9, "PBEsol": 27.2}, "relaxation_volume_with_the_Fermi_level_at_the_conduction_band_Å3": {"r²SCAN": 45.2, "HSE06": 47.4, "PBEsol": 42.3}}, "hop": {"largest_moves_between_its_ends": "Ti by (-1.4, 1.3, -1.4) Å", "barrier_eV": {"r²SCAN": 1.4, "HSE06": 1.36, "PBEsol": 1.48}, "migration_dipole_eV": {"r²SCAN": [4.7, 4.7, 4.7, 0.3, -0.3, 0.3], "HSE06": [5.2, 5.2, 4.9, 0.3, -0.3, 2.2], "PBEsol": [4.9, 4.9, 4.9, 0.1, -0.1, 0.1]}, "migration_volume_Å3": {"r²SCAN": 15.3, "HSE06": 17.1, "PBEsol": 15.6}, "slopes_of_the_barrier": {"meV_per_%_of_biaxial_strain": {"(0 0 1)": {"r²SCAN": -43, "HSE06": -51, "PBEsol": -43}, "(0 1 0), (1 0 0)": {"r²SCAN": -43, "HSE06": -45, "PBEsol": -43}}, "meV_per_%_of_strain_under_uniaxial_stress": {"[1 1 0]": {"r²SCAN": -25, "HSE06": -47, "PBEsol": -22}, "[1 -1 0]": {"r²SCAN": -18, "HSE06": -3, "PBEsol": -21}, "[1 0 -1], [0 1 1]": {"r²SCAN": -25, "HSE06": -25, "PBEsol": -22}, "[0 1 -1], [1 0 1]": {"r²SCAN": -18, "HSE06": -19, "PBEsol": -21}}}, "classical_rates_with_an_assumed_prefactor_of_1e13_per_s": {"at_400_°C": {"log10_of_hops_per_s": {"r²SCAN": 2.5, "HSE06": 2.8, "PBEsol": 1.9}, "factor_at_1_GPa_of_pressure": {"r²SCAN": 0.19, "HSE06": 0.16, "PBEsol": 0.19}, "range_of_the_methods_in_decades": 0.9}}}, "agreement_of_the_methods": "Each of the defect's volumes and slopes has 3 methods. Of the 11 that aren't close to zero, they agree on every sign, and their range is a median 12% of the largest size.", "series_in_r²SCAN": {"hydrostatic_pressure": {"volume_change_%": [-1.5, 0.0, 1.5], "pressure_GPa": [0.77, 0.0, -0.72], "lowest_form": {"mean_distance_from_Ti_to_its_4_nearest_Zn_Å": [2.781, 2.792, 2.803]}, "saddle": {"mean_distance_from_Ti_to_its_3_nearest_Zn_Å": [2.712, 2.725, 2.738]}, "barrier_eV": [1.47, 1.398, 1.328]}, "biaxial_strain_on_(0 0 1)_unless_another_is_named": {"strain_%": [-2.0, -1.0, 0.0, 1.0, 2.0], "stress_GPa": [-1.47, -0.71, 0.0, 0.66, 1.27], "volume_change_per_unit_strain": 0.91, "lowest_form": {"mean_distance_from_Ti_to_its_4_nearest_Zn_Å": [2.779, 2.785, 2.792, 2.798, 2.805]}, "saddle": {"mean_distance_from_Ti_to_its_3_nearest_Zn_Å": [2.711, 2.717, 2.725, 2.733, 2.742]}, "barrier_eV": [1.472, 1.438, 1.398, 1.352, 1.301]}, "uniaxial_stress_along_[1 1 0]_unless_another_is_named": {"strain_%": [-1.0, 0.0, 1.0], "stress_GPa": [-0.69, 0.0, 0.66], "volume_change_per_unit_strain": 0.45, "lowest_form": {"mean_distance_from_Ti_to_its_4_nearest_Zn_Å": [2.788, 2.792, 2.795]}, "saddle": {"direction": ["[1 -1 0]", null, "[1 1 0]"], "mean_distance_from_Ti_to_its_3_nearest_Zn_Å": [2.724, 2.725, 2.733]}, "barrier_eV": [1.414, 1.398, 1.372]}}, "run_times": ["r²SCAN relaxation and search for lower states of the perfect supercell, in the DFT code (256 atoms): 494 s on 32 vCPUs (AMD EPYC).", "r²SCAN relaxation and search for lower states, in the DFT code (257 atoms): 1,277 s on 32 vCPUs (AMD EPYC 9755).", "r²SCAN relaxations and searches for lower states under strain of the perfect supercell, in the DFT code, 4 runs (256 atoms): 1,006 to 2,135 s each on 32 vCPUs (AMD EPYC 9755).", "r²SCAN relaxations and searches for lower states under strain, in the DFT code (257 atoms): 7,792 s on 32 vCPUs (Intel Xeon 6975P-C).", "r²SCAN saddle search and search for lower states, in the DFT code (257 atoms): 10,576 s on 32 vCPUs (Intel Xeon 6975P-C).", "r²SCAN saddle searches and searches for lower states under strain, in the DFT code (257 atoms): 16,343 s on 32 vCPUs (Intel Xeon 6975P-C).", "HSE06 relaxation and search for lower states of the perfect supercell, in the DFT code (256 atoms): 110 s on one H100.", "HSE06 relaxation and search for lower states, in the DFT code (257 atoms): 126 s on one H100.", "HSE06 saddle search and search for lower states, in the DFT code (257 atoms): 438 s on one H100.", "PBEsol relaxation and search for lower states of the perfect supercell, in the DFT code (256 atoms): 418 s on 32 vCPUs (AMD EPYC 9755).", "PBEsol relaxation and search for lower states, in the DFT code (257 atoms): 556 s on 32 vCPUs (Intel Xeon 6975P-C).", "PBEsol saddle search and search for lower states, in the DFT code (257 atoms): 2,381 s on 32 vCPUs (AMD EPYC 9755)."]}